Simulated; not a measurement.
{"film": "amorphous In–Zn oxide (In:Zn = 1:1)", "defect": "one added H", "method": "Plane-wave PAW DFT in VASP 6.6.1, with the potentials In_d, Ga_d_GW, Zn, O and H, at 450 eV, in a periodic amorphous cell of about 72 metal atoms, made self-consistent at the one k-point (¼, ¼, ¼). Each run begins with a rough one in PBEsol, which in a charged cell gives a BRMIX warning, as it starts from neutral atoms. Every run is a single point at a structure that r²SCAN relaxed in our DFT code, in a cell that a learned potential had quenched. A defect's structure is a minimum from a search about one site. It needn't be the lowest there, nor its charge the stable one. The cell has one defect for about 100 O, and a uniform background cancels any charge. Its O are matched to the perfect film's by the least movement, which also names any vacant site, and a distance from the defect is from the nearest of that site and its H. r²SCAN and LAK are meta-GGAs, and HSE06 is a screened hybrid. A quadrupole coupling, as NMR sees it, is C_Q = eQV_zz/h, where V_zz is the largest principal value in size of the electric field gradient at the nucleus, with the atoms at rest and no spin. η is that tensor's asymmetry, from 0 to 1, and near 1 the sign of C_Q means little. Q is 2.85783 for ²H, −25.58 for ¹⁷O, 772 for ¹¹⁵In, 107 for ⁷¹Ga and 122 for ⁶⁷Zn, in mb (Pyykkö, Mol. Phys. 116, 1328, 2018), the last good to 8%. The cores are frozen, so their polarisation is left out. The atoms described are any H, any hydroxyl's O, the nearest metal to any H on metal and, where electrons are trapped, the nearby metal or pair of metals whose spheres gain most s electrons in r²SCAN. Beside an H, those must also match the metals that hold the electrons in our DFT code. If that leaves no O or no metal, the most changed one is added, which is that within 4 Å whose 1s level the defect moves most, up or down. In, Ga and Zn count as bonded to O within 2.65, 2.35 and 2.5 Å, and to H within 2.45, 2.2 and 2.25, and H to O within 1.3.", "film's_making": "The film is modelled by 7 cubic, periodic and stoichiometric cells of 162 atoms, with no surface and no hydrogen of their own. A learned potential cooled each from a melt, at 10 K/ps from 1,900 to 700 K, at no pressure. 5 more of this film's cells were dropped for beginning to crystallise. r²SCAN relaxed the cells to zero pressure, though a cube keeps a shear stress of about 1 GPa, and aged them: it put a vacancy (neutral, and +2) or a proton at each O, or a hydride beside each metal atom, relaxed, undid that and relaxed again, and kept any form that was over 0.04 eV lower with no O–O or metal–metal bond. A wider search can still find lower ones. A sputtered or ALD film isn't made so, and its structure may differ.", "known_errors": "Against PySCF's r²SCAN with all electrons in 11 small molecules, the gradients at In, Ga and Zn were on average 10 to 12% too small with the usual potentials, and 2 to 4% with semicore ones, which free the next s and p shells. With either they were about 4% too small at O, and 3% too large at H. In four cells of amorphous InGaZnO₄, semicore potentials raised In's by 10%, Ga's by 9% and Zn's by 4%. No value here is corrected for that. In five defects' cells with the usual potentials, a cutoff of 600 eV or four k-points moved an element's in r²SCAN by under 1% on average. No larger cell was tried, and no second code has repeated a film.", "lab_check": "Against seven measured couplings of Zn, Ga and O in crystalline oxides and hydroxides, r²SCAN's median miss was 20%, which misses our bar of 15%, LAK's 20% and HSE06's 18%. r²SCAN's were 20 to 26% too small at three Ga, 43% at the one Zn, and up to 17% too large at three O. With semicore potentials, which we tried afterwards, its median miss was 18%. We found none at In or H, or in a film.", "series": "Quadrupole couplings: added H atoms in amorphous In–Zn oxide (In:Zn = 1:1)", "cell": {"name": "cell 5, site 148", "atoms_with_no_defect": "In36 Zn36 O90", "side_Å": 12.79, "film's_density_g/cm³": 6.32}, "charge": "+1", "hydrogen_is": "a hydroxyl", "atoms_within_4_Å_of_the_defect_or_described_below,_by_their_numbers_in_this_cell,_xyz_in_Å": "H 162: 0.00 0.00 0.00; O 78: 0.90 -0.36 -0.09; O 106: -0.04 2.09 -0.37; O 76: -2.19 -0.32 -0.76; In 23: 2.02 1.57 0.05; In 9: 1.06 -2.01 1.25; In 1: 0.40 0.39 -2.70; Zn 49: -1.51 -2.02 -1.33; O 75: -0.80 -2.86 0.44; Zn 61: -1.54 2.62 0.63; O 109: -0.15 -1.57 -2.75; O 122: 2.08 1.47 -2.12; Zn 40: -2.47 1.24 -1.84; O 129: 0.72 -1.15 3.14; O 142: 2.58 1.40 2.06; O 144: -0.96 1.96 -2.97; O 148: 2.07 -3.12 -0.44; Zn 62: -2.18 -2.58 1.81; Zn 69: -2.68 0.70 2.81; O 93: 3.29 -1.63 1.48; In 19: 0.47 3.39 -1.99", "nuclei": [{"nucleus": "²H of atom 162", "is": "a hydroxyl's H", "neighbours_(and_how_many_O_each_metal_has)": "nearest O at 0.975 and 2.12 Å; its O has In at 2.13 Å (6 O), In at 2.24 Å (6 O)", "C_Q_MHz": {"r²SCAN": 0.269, "LAK": 0.268, "HSE06": 0.271}, "η": {"r²SCAN": 0.04, "LAK": 0.04, "HSE06": 0.04}}, {"nucleus": "¹⁷O of atom 78", "is": "a hydroxyl's O", "neighbours_(and_how_many_O_each_metal_has)": "In at 2.13 Å (6 O), In at 2.24 Å (6 O); H at 0.975 Å", "from_the_defect_Å": 0.98, "in_the_perfect_film": "In at 2.08 Å (6 O), In at 2.15 Å (6 O), In at 2.17 Å (6 O), In at 2.59 Å (6 O)", "moved_from_there_Å": 0.54, "in_the_perfect_film_in_r²SCAN": {"C_Q_MHz": 2.66, "η": 0.86}, "C_Q_MHz": {"r²SCAN": -5.81, "LAK": -6.1, "HSE06": -5.8}, "η": {"r²SCAN": 0.65, "LAK": 0.55, "HSE06": 0.7}}, {"nucleus": "¹¹⁵In of atom 1", "is": "the most changed metal within 4 Å", "neighbours": "O at 2.04, 2.08, 2.09 and 2.16 Å; nearest metal Zn at 3.06 Å", "from_the_defect_Å": 2.76, "in_the_perfect_film": "O at 2.08, 2.15, 2.21, 2.22, 2.24 and 2.47 Å; nearest metal Zn at 2.90 Å", "moved_from_there_Å": 0.95, "in_the_perfect_film_in_r²SCAN": {"C_Q_MHz": 232, "η": 0.84}, "C_Q_MHz": {"r²SCAN": -261, "LAK": -260, "HSE06": -277}, "η": {"r²SCAN": 0.88, "LAK": 0.89, "HSE06": 0.88}}], "other_atoms_within_4_Å": {"columns": "the atom (and its neighbours), its distance from the defect in Å, C_Q in MHz in the perfect film in r²SCAN, the same here in r²SCAN, LAK and HSE06, and η here in r²SCAN", "rows": ["O 106 (In2Zn, was In3Zn) 2.12 -2.27 3.61 3.45 3.82 0.75", "O 76 (InZn2, was In2Zn2) 2.34 4.54 3.77 3.41 4.00 0.49", "In 23 (6 O) 2.56 -213 -235 -235 -251 0.25", "In 9 (6 O) 2.59 -182 132 129 137 0.84", "Zn 49 (4 O) 2.85 -17.1 -14.8 -15.0 -15.4 0.54", "O 75 (InZn3) 3.00 -1.77 -1.58 -1.50 -1.68 0.65", "Zn 61 (4 O) 3.10 -27.0 -28.1 -28.2 -30.0 0.56", "O 109 (In2Zn2) 3.17 2.10 -2.75 -2.53 -2.94 0.85", "O 122 (In4) 3.31 -1.93 2.49 2.34 2.63 0.45", "Zn 40 (4 O) 3.32 16.8 14.8 15.1 -15.2 0.98", "O 129 (InZn2) 3.42 5.14 4.90 4.64 5.03 0.52", "O 142 (In2Zn2) 3.58 2.53 -2.88 -2.61 -3.12 0.89", "O 144 (In3Zn) 3.69 3.89 -3.05 -2.90 -3.23 0.65", "O 148 (In4) 3.77 -2.74 -2.27 -2.10 -2.41 0.96", "Zn 62 (4 O) 3.83 36.4 34.0 34.7 34.6 0.33", "Zn 69 (4 O) 3.94 31.1 31.6 32.1 32.3 0.48", "O 93 (In3Zn) 3.96 2.98 2.66 2.50 2.81 0.79", "In 19 (6 O) 3.96 -119 -197 -195 -210 0.53"]}, "run_times": ["r²SCAN ground state, with core levels and field gradients, in VASP, 2 runs (162 to 163 atoms): 397 to 1,143 s each on 16 vCPUs (AMD EPYC).", "LAK ground state, with core levels and field gradients, in VASP (163 atoms): 1,013 s on 16 vCPUs (AMD EPYC).", "HSE06 ground state, with core levels and field gradients, in VASP (163 atoms): 2,801 s on 16 vCPUs (AMD EPYC)."]}